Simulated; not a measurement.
{"formula": "YMnInSe3", "space_group": "Cmcm", "property": "lattice thermal conductivity", "of": {"temperature_K": 300}, "method": {"name": "harmonic phonons by finite displacements in r²SCAN+rVV10", "program": "Our DFT code for the forces and phonopy 4.13 for the interpolation, with our own scripts for the force constants and sums", "known_error": "In our tests of r²SCAN, 11 of 136 crystals with a measured structure had an imaginary mode, and in 7 crystals whose lowest mode was at 20i to 73i cm⁻¹, VASP's lay within 9 cm⁻¹ of it."}, "notes": ["Its magnetic state has less symmetry than its space group, as has any distortion that comes with it, which can split modes, and where it makes two kinds of one named point, the softer is listed.", "Wavevectors q are in the reciprocal axes of the conventional cell.", "The remaining notes are on the crystal's structure and ground state.", "Without a U, the gap in r²SCAN+rVV10 of a compound with moments on an open d shell can be several times too narrow.", "r²SCAN+rVV10 can choose the wrong magnetic order, or give one to a crystal that really has none."], "values": {"conductivity_W_per_m_K": null}, "structure": {"cell": {"a": 4.108, "b": 14.077, "c": 10.986}, "sites": [["Y", "4a", 0, 0, 0], ["Mn", "4c", 0, 0.4548, 0.25], ["In", "4c", 0, 0.7464, 0.25], ["Se", "4c", 0, 0.063, 0.25], ["Se", "8f", 0, 0.3651, 0.0561]], "relaxed_in": "r²SCAN+rVV10", "starting_structure": "a calculated one from the Alexandria database"}, "ground_state": {"method": "r²SCAN+rVV10", "program": "our DFT code", "energy_above_hull_meV_per_atom": 64, "magnetic_order": "antiferromagnetic"}, "notes_on_the_results": {"notes": ["No conductivity was calculated, since the Boltzmann equation needs every phonon to be real.", "There are imaginary modes at 5 of the 8 wavevectors that were calculated. The lowest calculated mode is 17i cm⁻¹ at q = (1/2, 1/2, 0). It has 99% of its kinetic energy on In, and moves the atoms mostly along c. In moves furthest. So the crystal would probably distort at 0 K, unless zero-point motion prevents it. Heat can make such a structure stable, which harmonic phonons can't show."]}, "run_times": {"this_property": ["Our DFT code, r²SCAN+rVV10 single point, 97 runs (spin-polarised): from 39 s (24 atoms, 48 k-points) to 3.0 min (48 atoms, 24 k-points) on 16 vCPUs (AMD EPYC), summing to 3.0 h.", "Our DFT code, PBEsol+U single point (24 atoms, 20 k-points, spin-polarised): 46 s on 4 vCPUs (AMD EPYC).", "Our DFT code, PBEsol+U relaxation, 2 runs (24 atoms, spin-polarised): 35 s (72 k-points, 2 steps) and 37 s (20 k-points, 8 steps) on 16 vCPUs (AMD EPYC).", "Our DFT code, PBEsol+U single point with band energies, 3 runs (24 atoms, 72 k-points, spin-polarised): from 35 s (bands at 9 k-points) to 85 s (bands at 69 k-points) on 16 vCPUs (AMD EPYC), summing to 2.7 min.", "Our DFT code, PBEsol+U DFPT permittivity and Born charges with their ground state (24 atoms, 40 k-points, further k-points of its own for the field's response, spin-polarised): 4.9 min on 16 vCPUs (AMD EPYC).", "phonopy, phonon spectrum and thermal properties from given force constants (12 atoms): 3 s on 4 vCPUs (AMD EPYC).", "phonopy, phonon density of states from given force constants (12 atoms): 2 s on 4 vCPUs (AMD EPYC).", "Together these used 50 vCPU-hours."]}}